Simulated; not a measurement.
{"formula": "La2FeGa6", "space_group": "Fm-3m", "property": "magnetocrystalline anisotropy and orbital moments", "method": {"name": "r²SCAN with spin–orbit coupling, by second variation with a local stand-in for r²SCAN's exchange–correlation kernel in the spins' response", "program": "dft", "known_error": "We haven't tested its orbital moments against measurements."}, "notes": ["Orbital moments are means over a site's atoms, within atomic spheres, in second variation, and positive where parallel to the atom's spin.", "The finest k-mesh has 216 points, with 106 empty bands and a smearing of 0.1 eV.", "The remaining notes are on the crystal's structure and ground state.", "r²SCAN puts the magnetic metals Cr, Fe and Co too low in energy beside many of their compounds, so one that has been made can seem unstable, most of all where that element is among its competing phases.", "r²SCAN can give a metal moments that are too large, or that the real one lacks, and can choose the wrong order."], "values": {"anisotropy_constant_MJ_per_m3": null, "spin_magnetisation_T": 0.16, "orbital_moments_μB": {"spins along a": {"Fe": 0.076}}}, "structure": {"cell": {"a": 8.969}, "sites": [["La", "8c", 0.25, 0.25, 0.25], ["Fe", "4a", 0, 0, 0], ["Ga", "24e", 0.2836, 0, 0]], "relaxed_in": "r²SCAN", "starting_structure": "a guess, made by putting other elements into a known structure and scaling its cell"}, "ground_state": {"method": "r²SCAN", "program": "dft", "energy_above_hull_meV_per_atom": 59, "magnetic_order": "ferromagnetic"}, "notes_on_the_results": {"notes": ["Spin–orbit coupling is added to the collinear state by second variation. In r²SCAN the spin moments within atomic spheres are Fe 2.78 μB.", "The crystal and its order are cubic, so to second order in the coupling no direction is favoured. The fourth-order constant that is left isn't calculated. In a metal it is usually some hundredths of a MJ/m³, but can be much more where an atom has a large orbital moment."]}, "run_times": {"this_property": ["r²SCAN single point with force-theorem magnetic anisotropy (9 atoms, 6×6×6 k-mesh, spin-polarised): 49 s on 4 vCPUs (Intel Xeon)."]}}